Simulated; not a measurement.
{"formula": "BeAsH", "space_group": "Pmc2_1", "property": "refractive index and optical absorption", "method": {"name": "r²SCAN by independent particles, moved to HSE06's gap, without excitons, local fields, phonons or spin–orbit coupling", "program": "dft", "known_error": "In our tests on 54 crystals with direct gaps over 1.2 eV, it missed the refractive index measured below the gap by 3% on average, while Abbe numbers were about a quarter too high, and absorption near the edge was often only half the measured."}, "notes": ["Coordinates of k are in the reciprocal axes of the conventional cell."], "caution": "Some of these results are doubtful; see the notes after them.", "structure": {"cell": {"a": 3.93, "b": 5.257, "c": 3.764}, "sites": [["Be", "2a", 0, 0.1472, 0], ["As", "2b", 0.5, 0.3503, 0.0639], ["H", "2a", 0, 0.1099, 0.6235]], "relaxed_in": "r²SCAN", "starting_structure": "a calculated one from the Open Quantum Materials Database"}, "values": {"refractive_index_at_long_wavelengths": 2.68, "electronic_permittivity": 7.17, "refractive_index_at_589_nm": 2.93, "refractive_index_at_589_nm_by_polarisation": {"along a": 2.74, "along b": 2.84, "along c": 3.17}, "birefringence_at_long_wavelengths": 0.375, "birefringence_at_589_nm": 0.431, "abbe_number": null, "onset_of_direct_absorption_at_1_per_μm_eV": 2.18, "onset_above_band_gap_eV": 1.34, "onset_of_direct_absorption_at_10_per_μm_eV": 3.32, "direct_absorption_at_589_nm_per_μm": 0.8, "efficiency_of_an_ideal_solar_cell_0.5_μm_thick_by_direct_absorption_percent": 6.3}, "ground_state": {"method": "r²SCAN", "program": "dft", "energy_above_hull_meV_per_atom": 39, "magnetic_order": "none"}, "notes_on_the_results": {"notes": ["Every transition is moved up by 0.52 eV, which makes the least direct gap 1.83 eV, as in HSE06. The band gap in HSE06 is 0.84 eV, and without phonons nothing is absorbed between the two.", "The transition across r²SCAN's least direct gap, at the zone-boundary point k = (0.5, 0.5, 0), is allowed: its Kane energy 2|p|²/m is 1.27 eV, as a mean over polarisations (3.8 along a, 0.00 along b and 0.00 along c).", "Direct absorption that is under 1 per μm, but can still matter in a thick piece, begins at the least direct gap of 1.83 eV.", "Some polarisation reaches 1 per μm at 1.88 eV, and at 2.40 eV all of them do, a spread of 0.52 eV. By axis, it is first reached at 1.88 eV along a, 2.35 eV along b and 2.40 eV along c.", "Up to 9 eV, the mean ε₂, smoothed by 0.1 eV, has a peak of 13 at 5.5 eV.", "Light of 589 nm lies above the direct gap, so the index there is the real part of a complex one, which we haven't tested and which can change fast with the wavelength. The mean index rises by 0.2090 from 656 to 486 nm, for an Abbe number of 9.2, which doesn't count, since the crystal absorbs at or near those wavelengths.", "Sunlight (AM1.5G) offers 52.4 mA/cm² above the band gap of 0.84 eV, of which a film 500 nm thick on a mirror, with no reflection at its front, absorbs 13.2 by direct transitions. With only the radiative loss of a perfect absorber with that gap, a film's efficiency would be 6.3%. With so indirect a gap a real film also absorbs with a phonon's help, as silicon does, and could be far more efficient.", "The onsets share the error of HSE06's gap. In our tests on 27 semiconductors to which it gave under 1 eV, HSE06 missed the measured gap by 0.2 eV on average.", "The remaining notes are on the crystal's structure and ground state.", "In r²SCAN, a gap as narrow as this crystal's is often half the real one, or less."]}, "run_times": {"this_property": ["HSE06 single point with band energies (6 atoms, 245 k-points, bands at 1 k-point): 6 s on 16 vCPUs (Intel Xeon).", "r²SCAN single point with independent-particle optics (6 atoms, 420 k-points, 210-point k-mesh for the optics, 36 bands, k·p interpolation between the k-points): 25 s on 4 vCPUs (Intel Xeon).", "r²SCAN single point with independent-particle optics (6 atoms, 420 k-points, 1 k-point for the optics, 9 empty bands): 11 s on 4 vCPUs (Intel Xeon).", "Together these used 4.0 vCPU-minutes."]}}